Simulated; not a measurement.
{"material": "amorphous Si₀.₈Ga₀.₂O₁.₉ on GaN", "family": "amorphous insulators on GaN and silicon carbide", "design": {"channel": "GaN", "host": "Si", "guest": "Ga", "share": 0.2, "nitrogen": 0}, "what": "one cell of amorphous Si₀.₈Ga₀.₂O₁.₉", "formula": "Ga8O76Si32", "method": "Quenched from the melt with the learned potential PET-MAD, which also gave the vibrations, and relaxed with its cell in r²SCAN (our DFT code). The gap with vibrations is from one snapshot, so its difference from the gap at rest is noisy. A gap is at Γ. It passes over one filled level for every 20 anions, and up to as many empty ones that are spread over fewer than ten atoms. The optical permittivity is from r²SCAN in VASP.", "check_against_measurements": {"summary": "Barriers for holes were compared with 18 photoemission values from three groups, mostly of simple oxides on GaN. A change of insulator within one group's values was 0.63 eV off, against 1.03 eV for predicting no change, but among the metal oxides alone it was hardly better than predicting no change. Barriers for electrons failed the same check (1.6 eV off, no better than no change), and oxynitrides, the interface's own dipole and the other properties are unchecked.", "properties": {"barrier for holes": {"bar": "missed, with an error in a change of 0.63 eV, where 0.5 was allowed and predicting no change gives 1.03", "least_change_taken_as_resolved": "0.65 eV"}}, "failed": {"barrier for electrons": "an error in a change of 1.63 eV, against a bar of 0.50 and 1.60 for predicting no change"}}, "known_limit": "Against 12 measured cases on GaN and SiC, ten of this method's conduction edges were within about 0.8 eV, as often high as low. MgO's was about 3 eV too low, and that of an oxide of Al and Ti 1.5 eV too high. So a change in the barrier for electrons between insulators was no better than predicting none.", "caveats": ["By our own rule, a cell is partly crystallised if its cations' strongest Bragg peak is over half a perfect crystal's. Glassy ones have 0.15 to 0.4 of it, and some lie between.", "The hybrid's gaps of these glasses can miss those of real films by about 2 eV either way. Silica's is 9.9 eV against a measured 8.9 (Afanas'ev and Stesmans, 2000), and MgO's barriers on GaN are 2.3 eV for holes and 0.1 for electrons, against a measured 1.2 and 2.8 (Supardan and colleagues, 2019)."], "quench_ps": 13.8, "partly_crystallised": false, "density_g_cm3": 2.528, "optical_permittivity_zz": 2.214, "gap_ev": {"r2scan": 4.653, "hse06": 5.849, "dielectric_dependent_pbe0": 8.759, "dielectric_dependent_pbe0_with_vibrations": 8.582}, "cations": {"Ga": {"anions_around": 3.875, "median_bond_angstrom": 1.797}, "Si": {"anions_around": 4.0, "median_bond_angstrom": 1.624}}, "largest_force_left_ev_angstrom": 0.048, "structure_from_learned_potential": {"lattice_angstrom": [[12.006, 0.0, 0.0], [0.0, 12.006, 0.0], [0.0, 0.0, 12.006]], "sites_fractional": [["O", 0.7604, 0.9275, 0.7715], ["Ga", 0.5544, 0.7328, 0.8353], ["O", 0.7688, 0.8631, 0.9753], ["O", 0.3603, 0.5656, 0.4197], ["Si", 0.2146, 0.4241, 0.5961], ["O", 0.8619, 0.1211, 0.7401], ["Si", 0.8322, 0.9158, 0.3173], ["O", 0.0002, 0.3344, 0.0725], ["Si", 0.601, 0.3213, 0.7462], ["O", 0.5257, 0.6161, 0.5937], ["O", 0.3873, 0.0063, 0.804], ["Si", 0.4208, 0.3252, 0.9323], ["O", 0.2801, 0.6496, 0.0201], ["Si", 0.4117, 0.1195, 0.0914], ["O", 0.4902, 0.9229, 0.2918], ["O", 0.4429, 0.0073, 0.0252], ["Si", 0.0821, 0.8708, 0.6812], ["Si", 0.4781, 0.2234, 0.2993], ["O", 0.5707, 0.2188, 0.3974], ["Si", 0.0925, 0.7031, 0.3168], ["O", 0.1958, 0.9403, 0.6992], ["O", 0.5715, 0.8924, 0.8834], ["O", 0.1662, 0.6799, 0.4259], ["O", 0.1628, 0.3805, 0.4791], ["O", 0.6132, 0.8761, 0.1167], ["Si", 0.6542, 0.6271, 0.2128], ["O", 0.0352, 0.8631, 0.5523], ["O", 0.16, 0.2268, 0.3133], ["Si", 0.8993, 0.8551, 0.5365], ["O", 0.5878, 0.7305, 0.2757], ["O", 0.5915, 0.2606, 0.6226], ["Si", 0.8793, 0.5475, 0.3035], ["O", 0.7389, 0.5345, 0.6008], ["O", 0.8342, 0.7658, 0.6128], ["O", 0.4729, 0.4059, 0.0299], ["O", 0.4979, 0.6638, 0.9572], ["O", 0.8811, 0.4761, 0.4183], ["Si", 0.5237, 0.8286, 0.2038], ["Si", 0.0624, 0.9705, 0.2657], ["O", 0.1357, 0.3619, 0.6986], ["O", 0.6622, 0.6549, 0.7683], ["Si", 0.4725, 0.7493, 0.5977], ["Si", 0.028, 0.434, 0.1528], ["O", 0.5664, 0.4211, 0.4723], ["Ga", 0.1725, 0.0035, 0.0491], ["Ga", 0.4423, 0.4881, 0.5201], ["Si", 0.0953, 0.3258, 0.3764], ["O", 0.8885, 0.192, 0.9658], ["O", 0.9082, 0.4893, 0.1855], ["O", 0.4661, 0.7819, 0.7247], ["O", 0.576, 0.4534, 0.7222], ["Ga", 0.21, 0.271, 0.8218], ["O", 0.3891, 0.2124, 0.0005], ["O", 0.0139, 0.5396, 0.7457], ["Si", 0.7022, 0.9473, 0.89], ["Ga", 0.5903, 0.9004, 0.4038], ["O", 0.7154, 0.6855, 0.1056], ["O", 0.1216, 0.5084, 0.0876], ["O", 0.868, 0.8227, 0.4088], ["O", 0.7185, 0.3021, 0.8033], ["Ga", 0.7847, 0.1788, 0.8584], ["Si", 0.2317, 0.5753, 0.1212], ["O", 0.0821, 0.4152, 0.2761], ["Si", 0.6313, 0.565, 0.6749], ["Si", 0.252, 0.0296, 0.7859], ["O", 0.3385, 0.7776, 0.3439], ["O", 0.3455, 0.4027, 0.6017], ["O", 0.5048, 0.2871, 0.8348], ["O", 0.0864, 0.8349, 0.2844], ["O", 0.1792, 0.0179, 0.3233], ["O", 0.4201, 0.7687, 0.1365], ["O", 0.9408, 0.9987, 0.3179], ["O", 0.6882, 0.0747, 0.9201], ["Si", 0.4594, 0.4481, 0.1576], ["Si", 0.8646, 0.993, 0.7117], ["O", 0.5635, 0.5322, 0.1839], ["O", 0.9975, 0.6194, 0.5511], ["O", 0.7518, 0.59, 0.2972], ["O", 0.2441, 0.1533, 0.7367], ["O", 0.056, 0.0177, 0.1408], ["Si", 0.4413, 0.9417, 0.9065], ["O", 0.2856, 0.106, 0.1545], ["Si", 0.9917, 0.2724, 0.9518], ["Ga", 0.2723, 0.8141, 0.2194], ["O", 0.9653, 0.3545, 0.8426], ["Si", 0.2478, 0.1299, 0.2881], ["O", 0.183, 0.6667, 0.2143], ["Si", 0.0023, 0.406, 0.7267], ["O", 0.1946, 0.0134, 0.9059], ["O", 0.9742, 0.6447, 0.3123], ["O", 0.1043, 0.7401, 0.7142], ["O", 0.235, 0.8771, 0.0972], ["Si", 0.0802, 0.6212, 0.657], ["O", 0.3627, 0.1672, 0.3486], ["O", 0.9751, 0.2848, 0.4243], ["Si", 0.3903, 0.7253, 0.0063], ["O", 0.8209, 0.8592, 0.1943], ["O", 0.7585, 0.3045, 0.4843], ["O", 0.1138, 0.2255, 0.9274], ["O", 0.4598, 0.3491, 0.2508], ["Si", 0.7353, 0.8205, 0.0973], ["O", 0.3075, 0.3714, 0.8785], ["O", 0.5537, 0.8289, 0.5255], ["Ga", 0.8542, 0.6225, 0.5865], ["O", 0.3694, 0.83, 0.9263], ["O", 0.1929, 0.5552, 0.6211], ["Si", 0.622, 0.3016, 0.4965], ["O", 0.9806, 0.929, 0.7498], ["O", 0.5018, 0.1495, 0.1868], ["O", 0.8514, 0.9747, 0.5769], ["Si", 0.3029, 0.6855, 0.4352], ["O", 0.347, 0.7385, 0.5513], ["O", 0.9274, 0.3808, 0.6165], ["Si", 0.881, 0.3586, 0.4895], ["O", 0.3364, 0.5068, 0.1704], ["O", 0.7148, 0.9671, 0.3578]]}, "structure_after_r2scan": {"lattice_angstrom": [[11.825, -0.181, -0.087], [-0.181, 12.48, -0.091], [-0.087, -0.091, 11.9]], "sites_fractional": [["O", 0.763, 0.921, 0.776], ["Ga", 0.5589, 0.7342, 0.8443], ["O", 0.7716, 0.8699, 0.9824], ["O", 0.3622, 0.5729, 0.4148], ["Si", 0.2163, 0.4234, 0.5915], ["O", 0.8782, 0.1037, 0.7535], ["Si", 0.8351, 0.911, 0.3266], ["O", 0.0136, 0.3392, 0.065], ["Si", 0.6006, 0.321, 0.7414], ["O", 0.5244, 0.611, 0.6064], ["O", 0.3927, 0.0044, 0.8059], ["Si", 0.4166, 0.3213, 0.9255], ["O", 0.2723, 0.659, 0.0157], ["Si", 0.4065, 0.1247, 0.0853], ["O", 0.4959, 0.915, 0.3014], ["O", 0.4441, 0.0147, 0.0264], ["Si", 0.0887, 0.8579, 0.688], ["Si", 0.4701, 0.2392, 0.2907], ["O", 0.5656, 0.2374, 0.3878], ["Si", 0.0928, 0.7055, 0.3158], ["O", 0.2026, 0.9305, 0.7054], ["O", 0.5726, 0.8925, 0.89], ["O", 0.1643, 0.6777, 0.4265], ["O", 0.1663, 0.3764, 0.4723], ["O", 0.6114, 0.8718, 0.1214], ["Si", 0.652, 0.6296, 0.2065], ["O", 0.0403, 0.8511, 0.5582], ["O", 0.1448, 0.2234, 0.3046], ["Si", 0.9024, 0.8468, 0.5423], ["O", 0.5879, 0.726, 0.2754], ["O", 0.5788, 0.2743, 0.6124], ["Si", 0.878, 0.5478, 0.2985], ["O", 0.7384, 0.536, 0.6106], ["O", 0.8325, 0.7604, 0.6151], ["O", 0.4645, 0.4063, 0.0223], ["O", 0.4943, 0.6741, 0.9651], ["O", 0.8791, 0.4842, 0.4166], ["Si", 0.5246, 0.824, 0.2114], ["Si", 0.0643, 0.9647, 0.2687], ["O", 0.1372, 0.3596, 0.6919], ["O", 0.6633, 0.6515, 0.7829], ["Si", 0.4753, 0.7397, 0.6062], ["Si", 0.0296, 0.4366, 0.149], ["O", 0.5665, 0.4328, 0.466], ["Ga", 0.1722, 0.9981, 0.0525], ["Ga", 0.4422, 0.4956, 0.5143], ["Si", 0.0935, 0.3269, 0.3671], ["O", 0.8775, 0.2082, 0.9677], ["O", 0.9069, 0.4808, 0.1858], ["O", 0.4694, 0.7773, 0.7327], ["O", 0.5848, 0.451, 0.7344], ["Ga", 0.2044, 0.2591, 0.8099], ["O", 0.3846, 0.2116, 0.9924], ["O", 0.0244, 0.5351, 0.7494], ["Si", 0.7051, 0.9468, 0.894], ["Ga", 0.5935, 0.8931, 0.4169], ["O", 0.7143, 0.6914, 0.1022], ["O", 0.1122, 0.5223, 0.0858], ["O", 0.8709, 0.8172, 0.412], ["O", 0.7206, 0.285, 0.7852], ["Ga", 0.7842, 0.172, 0.8519], ["Si", 0.2277, 0.5856, 0.1174], ["O", 0.0919, 0.4156, 0.2692], ["Si", 0.6321, 0.5628, 0.6881], ["Si", 0.2557, 0.0256, 0.7883], ["O", 0.3386, 0.7808, 0.3542], ["O", 0.3494, 0.409, 0.5974], ["O", 0.5064, 0.2861, 0.8325], ["O", 0.0922, 0.8349, 0.2907], ["O", 0.1807, 0.0234, 0.3225], ["O", 0.4144, 0.7705, 0.1431], ["O", 0.9463, 0.9917, 0.3285], ["O", 0.69, 0.0702, 0.9176], ["Si", 0.4523, 0.4539, 0.1487], ["Si", 0.8742, 0.9804, 0.7207], ["O", 0.5601, 0.536, 0.1738], ["O", 0.9974, 0.618, 0.5558], ["O", 0.7508, 0.5893, 0.2884], ["O", 0.244, 0.1415, 0.7334], ["O", 0.0507, 0.0019, 0.1408], ["Si", 0.4436, 0.943, 0.9109], ["O", 0.2779, 0.1099, 0.1479], ["Si", 0.9892, 0.2765, 0.9456], ["Ga", 0.2731, 0.8186, 0.2281], ["O", 0.965, 0.3556, 0.8369], ["Si", 0.2393, 0.1362, 0.2824], ["O", 0.1852, 0.6741, 0.2137], ["Si", 0.0065, 0.4075, 0.7237], ["O", 0.199, 0.0161, 0.9101], ["O", 0.9732, 0.6453, 0.3037], ["O", 0.1134, 0.7322, 0.7179], ["O", 0.2424, 0.8855, 0.1071], ["Si", 0.0859, 0.6161, 0.6596], ["O", 0.3541, 0.1836, 0.3416], ["O", 0.9674, 0.2972, 0.412], ["Si", 0.3853, 0.7338, 0.0089], ["O", 0.8217, 0.8582, 0.2014], ["O", 0.7541, 0.3169, 0.4807], ["O", 0.1037, 0.2192, 0.9137], ["O", 0.4492, 0.3586, 0.2415], ["Si", 0.7351, 0.822, 0.1011], ["O", 0.303, 0.3603, 0.8664], ["O", 0.5593, 0.813, 0.5315], ["Ga", 0.8528, 0.6231, 0.5873], ["O", 0.3674, 0.8361, 0.9316], ["O", 0.1935, 0.5496, 0.6155], ["Si", 0.6162, 0.3168, 0.4895], ["O", 0.9867, 0.9124, 0.7582], ["O", 0.4962, 0.1627, 0.1823], ["O", 0.8603, 0.9628, 0.5844], ["Si", 0.3031, 0.6854, 0.4376], ["O", 0.3468, 0.7288, 0.56], ["O", 0.9294, 0.3878, 0.6107], ["Si", 0.8795, 0.369, 0.4828], ["O", 0.3321, 0.5155, 0.1598], ["O", 0.7199, 0.9595, 0.3723]]}, "run_times": ["r²SCAN and HSE06 on the channel's crystal in our DFT code (4 atoms): 11 s on 16 vCPUs (Intel Xeon).", "melt, quench and vibrations of the glass with PET-MAD, 6 runs (116 atoms): 928 to 2,333 s each on 4 vCPUs (AMD EPYC, Intel Xeon).", "r²SCAN relaxation of the glass in our DFT code, 6 runs (116 atoms): 116 to 770 s each on 16 vCPUs (AMD EPYC, Intel Xeon).", "levels of the glass in our DFT code, once with HSE06 and twice with dielectric-dependent PBE0, 6 runs (116 atoms): 387 to 1,150 s each on 16 vCPUs (AMD EPYC, Intel Xeon).", "melt and quench of the insulator on the channel with PET-MAD, 10 runs (293 atoms): 918 to 1,964 s each on 16 vCPUs (AMD EPYC, Intel Xeon).", "r²SCAN relaxation of the stack in our DFT code, 10 runs (383 atoms): 296 to 545 s each on 16 vCPUs (AMD EPYC, Intel Xeon)."]}